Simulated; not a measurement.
{"formula": "Sc5Rh6Sn", "space_group": "Cmmm", "property": "relaxed structure and formation energy", "method": {"name": "r²SCAN", "program": "dft", "known_error": "On alloys and other crystals with few anions or none in our tests, it missed measured formation enthalpies by 0.05 eV per atom and volumes by 1.5% on average. Its competing phases and elements may have used any of our builds. Put on one zero, their energies agreed within 0.13 meV per atom in nine of ten, but about one magnetic run in fifty ended in another state."}, "notes": ["A learned potential took the relaxation's first steps, and DFT finished it. No distortion of lower symmetry was looked for, except any that an order of spins or orbitals brings, so the crystal may be unstable against one.", "The values with spin–orbit coupling rest on a further run, with no atom moved. All the others leave it out.", "The hull is built from a list of measured and predicted phases of these elements, in the same method. Most of those were relaxed by a learned potential and then loosely by DFT, which in a few left the potential's cell as it was.", "In our tests the cohesive energies of 22 transition metals missed by 0.4 eV per atom on average, and a compound carries its elements' errors in proportion.", "The states at the Fermi level are averaged over about 0.1 eV.", "A label such as Sc1 counts that element's sites, in the structure's order.", "The formation energy is relative to hcp Sc (ferromagnetic in r²SCAN, unlike the real metal; the moments lower that metal by about 40 meV per Sc atom), fcc Rh and grey Sn.", "r²SCAN puts grey tin, the reference for Sn, about 0.1 eV per atom too far below white tin, the metal (against the real difference in Mehl et al., arXiv:2010.07168). So a metal's formation energy can be about 0.1 eV too high for each Sn atom, as our fit to measured intermetallics also finds, with a wide scatter. That changes its energy above the hull only where elemental Sn is a competing phase."], "structure": {"cell": {"a": 4.545, "b": 13.632, "c": 6.388}, "sites": [["Sc", "2a", 0, 0, 0], ["Sc", "4i", 0, 0.3331, 0], ["Sc", "4j", 0, 0.3359, 0.5], ["Rh", "4l", 0, 0.5, 0.2457], ["Rh", "8n", 0, 0.1674, 0.25], ["Sn", "2d", 0, 0, 0.5]], "relaxed_in": "r²SCAN", "before_relaxation": {"source": "a calculated one from the Alexandria database", "space_group": "Cmmm", "cell": {"a": 4.56, "b": 13.674, "c": 6.469}, "sites": [["Sc", "2a", 0, 0, 0], ["Sc", "4i", 0, 0.3332, 0], ["Sc", "4j", 0, 0.3358, 0.5], ["Rh", "4l", 0, 0.5, 0.2445], ["Rh", "8n", 0, 0.1678, 0.2497], ["Sn", "2d", 0, 0, 0.5]]}}, "values": {"formation_energy_eV_per_atom": -1.019, "energy_above_hull_meV_per_atom": 11, "cohesive_energy_eV_per_atom": 5.69, "band_gap_eV": 0.0, "states_at_fermi_level_per_eV_per_atom": 0.42, "unenhanced_sommerfeld_coefficient_mJ_per_K2_per_mol_of_atoms": 0.98, "density_g_per_cm3": 8.06, "volume_Å3_per_atom": 16.49, "magnetic_order": "none", "formation_energy_with_spin_orbit_eV_per_atom": -1.016, "band_gap_with_spin_orbit_eV": 0.0, "states_at_fermi_level_with_spin_orbit_per_eV_per_atom": 0.41, "dimensions_of_bonding": 3, "is_polar": false, "nearest_neighbours_Å": {"Sc–Rh": 2.76, "Rh–Sn": 2.79}, "neighbours": {"Sc1": "8 Rh (4 at 2.76 and 4 at 2.79 Å), 2 Sn at 3.19 Å and 4 Sc at 3.22 Å", "Sc2": "8 Rh (2 at 2.76, 2 at 2.77 and 4 at 2.78 Å) and 6 Sc (2 at 3.19, 2 at 3.21 and 2 at 3.22 Å)", "Sc3": "8 Rh (2 at 2.76, 4 at 2.78 and 2 at 2.80 Å), 2 Sn at 3.19 Å and 4 Sc (2 at 3.19 and 2 at 3.26 Å)", "Rh1": "6 Sc at 2.76 Å, 2 Sn at 2.79 Å and 6 Rh (1 at 3.14, 4 at 3.22 and 1 at 3.25 Å)", "Rh2": "7 Sc at 2.77 to 2.80 Å, 1 Sn at 2.79 Å and 6 Rh (2 at 3.19, 2 at 3.20 and 2 at 3.22 Å)", "Sn": "8 Rh at 2.79 Å and 6 Sc at 3.19 Å"}, "lowest_mixture_of_other_formulas": [{"formula": "ScRh", "space_group": "Pm-3m", "share_of_atoms": 0.667, "formation_energy_eV_per_atom": -1.075, "structure_is_from": "the Materials Project"}, {"formula": "ScRh2Sn", "space_group": "I4/mmm", "share_of_atoms": 0.333, "formation_energy_eV_per_atom": -0.942, "structure_is_from": "OQMD"}], "energy_above_that_mixture_meV_per_atom": 11}, "notes_on_the_results": {"notes": ["Another structure of this formula, one built by analogy with a form of Rh₆Cd₅Sn, in space group Immm, lies 1 meV per atom below the crystal, which counts as a tie, and has nearly the same volume.", "The relaxed crystal is itself among the listed phases, one from Alexandria.", "No lower state came from starting with parallel spins."]}, "run_times": {"relaxation_and_ground_state": ["The learned potential PET-MAD, first guess at the structure, which DFT may not use (12 atoms): 12 s on 4 vCPUs (AMD EPYC).", "r²SCAN single point, 5 runs (12 atoms): from 10 s (160 k-points, light settings) to 32 s (432 k-points) on 4 vCPUs (AMD EPYC), summing to 1.8 min.", "r²SCAN relaxation, 2 runs (12 atoms): 12 s (192 k-points, 5 steps) and 18 s (432 k-points, 4 steps) on 16 vCPUs (AMD EPYC).", "r²SCAN single point with band energies (12 atoms, 216 k-points, bands at 214 k-points): 10 s on 16 vCPUs (AMD EPYC).", "r²SCAN single point with density of states (12 atoms, 135 k-points, 1,080-point k-mesh for the density of states): 10 s on 16 vCPUs (AMD EPYC).", "r²SCAN+SOC single point with density of states (12 atoms, 135 k-points, 1,080-point k-mesh for the density of states): 49 s on 16 vCPUs (AMD EPYC).", "Together these used 34 vCPU-minutes."]}}